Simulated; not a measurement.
{"formula": "YMgGa3", "space_group": "Cmcm", "property": "orbital make-up of the electronic states", "method": {"name": "r²SCAN, with Löwdin's projections of the states", "program": "our DFT code", "known_error": "In our tests on 61 crystals, our DFT code and VASP agreed within 0.05 eV on a centre and 1 point on a share nine times in ten, but another choice of orbitals often changes a share by 10 to 60% of itself, and typically moves a centre by 0.1 eV, or by 0.3 for an early metal's d and 0.7 for a metal's p."}, "notes": ["Our DFT code projects the states on free atoms' orbitals, made orthogonal by Löwdin's method, and our own script averages over energy, so counts and shares are approximate.", "A shell's centre is the mean energy of the middle 80% of its filled states, over all its element's atoms, and its marks are the means around their 10% and 90% points. Its count includes its share of the bonds, so a formally empty shell has one too.", "Energies are from the Fermi level, and states are counted down to −17 eV. A shell may have gaps between its marks, so its centre is a mean and needn't be a level. Weight in a distant band can pull a mark far out, and the centre too.", "Densities of states are of both spins, and are converged to about 5%, except beside narrow peaks and in dips. Those at the Fermi level are averaged over about 0.1 eV, so beside a steep edge they take in its tail.", "The rest of the states lies in shells that aren't named, such as most elements' outer s, or in no orbital, as between the atoms. Most metals' empty p shells aren't projected on, so their neighbours' counts and shares take in part of that weight.", "The d shell of Y is wide enough to take in part of the neighbours' states, so its weight in the filled states and at the Fermi level can be too high."], "values": {"filled_shells": {"Y 4d": {"electrons_per_atom": 2.0, "centre_eV": -2.14, "lower_mark_eV": -7.1, "upper_mark_eV": -0.3}, "Ga 4s": {"electrons_per_atom": 1.1, "centre_eV": -6.91, "lower_mark_eV": -9.4, "upper_mark_eV": -2.7}, "Ga 4p": {"electrons_per_atom": 2.6, "centre_eV": -2.78, "lower_mark_eV": -7.2, "upper_mark_eV": -0.6}}, "states_at_the_fermi_level_per_eV_per_atom": 0.37, "mean_states_per_eV_per_atom_in_ranges_from_the_fermi_level": {"−1.5 to 0 eV": 0.49, "−0.3 to 0 eV": 0.41, "0 to 0.3 eV": 0.29, "0 to 1.5 eV": 0.24}, "shares_at_the_fermi_level_percent": {"Ga 4p": 49, "Y 4d": 41, "Ga 4s": 5, "the rest": 5}, "states_at_the_fermi_level_per_eV_per_atom_of_its_element": {"Y 4d": 0.75, "Ga 4s": 0.029, "Ga 4p": 0.3}}, "structure": {"cell": {"a": 4.124, "b": 24.029, "c": 4.144}, "sites": [["Y", "4c", 0, 0.0761, 0.25], ["Mg", "4c", 0, 0.7942, 0.25], ["Ga", "4c", 0, 0.3744, 0.25], ["Ga", "4c", 0, 0.475, 0.25], ["Ga", "4c", 0, 0.6815, 0.25]], "relaxed_in": "r²SCAN", "starting_structure": "a calculated one from the Alexandria database"}, "ground_state": {"method": "r²SCAN", "program": "our DFT code", "energy_above_hull_meV_per_atom": 6, "magnetic_order": "none"}, "notes_on_the_results": {"notes": ["Within 1.5 eV of the Fermi level the density of states, per eV and atom and averaged over about 0.1 eV, is highest (0.60) at −1.30 eV. Within 1.5 eV of the Fermi level it is lowest (0.16) at +1.20 eV."]}, "run_times": {"this_property": ["Our DFT code, r²SCAN single point with density of states (10 atoms, 9×9×9 k-mesh, 16×16×16 k-mesh for the density of states): 62 s on 16 vCPUs (AMD EPYC)."]}}